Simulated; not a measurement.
{"material": "amorphous SiO₂/largely crystalline HfO₂ with an oxide layer of 50% C and 50% Ca", "family": "dipole layers between amorphous silica and largely crystalline hafnia", "design": {"dopant": "C", "codopant": "Ca", "share": 50}, "added_cations_1e14_per_cm2": {"C": 3.63, "Ca": 3.63}, "method": "Learned potentials made this structure. NEP89 quenched the two films, and PET-MAD relaxed them, and then, with every mass set to 25 u, melted the middle of the stack at 5000 K, held it at 3200 K for 4.5 ps, cooled it to 1400 K in 9 ps and then to 100 K, and relaxed it. r²SCAN at 500 eV (PAW, Γ point, dipole correction) then relaxed it for up to 12 steps, towards 0.12 eV/Å. Atoms tagged 0 stayed where the potentials put them, and those tagged 2 moved as one body. The undoped stacks' and crystalline oxides' values were calculated beforehand in the DFT code, with the same PAW files. A threshold shift is the vacuum step of a blank, which is the same stack with a layer of HfO₂, less this stack's. In trials with C alone, no chain of bonds joined the silica to the hafnia in 12 of 16 cells. The shift of such a cell is that of two separate faces with the oxide between them, and not of a bonded gate stack. About half of the carbon was free CO₂.", "check_against_measurements": "This method missed its check: for six elements, differences between mean shifts were 0.32 V off, where 0.25 was allowed and predicting no change gives 0.44. That supports a large change's direction, and not its size. The other quantities are unchecked. No measured shift was compared for C. No measured shift was compared for Ca.", "limits": "There is no silicon channel, gate metal or fixed charge, and the layer was put at the interface by hand. The potentials have no explicit long-range electrostatics. PET-MAD's energies favour large dipoles more than r²SCAN's do, so it probably exaggerates differences between layers. The slab's free faces can set its gap. The melt's height is fixed by an assumed volume for each oxide, which the added thickness mostly repeats.", "note": "This is one small glass. Its step scatters from glass to glass by 0.6 to 1.2 V, depending on the layer, so only the mean of many is a prediction. A state's shares are as the DFT code divides it among the atoms, and another division would give other shares.", "zero_of_the_shifts": "The blank only adds HfO₂ to HfO₂, which should shift nothing, yet its vacuum step lies 0.26 ± 0.05 V from that of the stack with no layer, for an unknown cause. So the zero of these shifts is unsure by about that much, and those from the blank were mostly more negative than the measured ones.", "threshold_shift_of_all_cells_V": {"mean": -0.777, "standard_error": 0.092, "cells": 124, "mean_from_the_stack_with_no_layer": -0.517}, "r2SCAN": {"vacuum_step_hafnia_less_silica_eV": -1.236, "slab_gap_eV": 4.071, "highest_filled_state_shares": {"O": 0.93, "Si": 0.0, "Hf": 0.03, "Ca": 0.01, "C": 0.03}, "lowest_empty_state_shares": {"O": 0.39, "Si": 0.0, "Hf": 0.61, "Ca": 0.0, "C": 0.0}, "threshold_shift_V": -0.622, "largest_force_left_eV_per_angstrom": 1.046, "dopants": {"C": {"effective_coordination_number": 2.63, "oxygen_bond_angstrom": 1.254, "share_of_its_oxygens_on_Si": 0.0, "share_of_its_oxygens_on_Hf": 0.55}, "Ca": {"effective_coordination_number": 5.44, "oxygen_bond_angstrom": 2.361, "share_of_its_oxygens_on_Si": 0.05, "share_of_its_oxygens_on_Hf": 0.82}}, "Si_O_Si_bridges": 48, "oxygens_on_one_Si": 0, "O_O_bonds": 0}, "structure_from_the_learned_potentials": {"cell_angstrom": [10.5, 10.5, 30.0], "elements": "O O Si O Si O O O O O Si Si O O O O O O O Si O O Si O O O O O Si O O O O Si O Si O Si O O Si O O O Si O O O Si O Si Si Si Si Si O O O O O O O O O Si Si Si Si O Si O Si Hf O O O Hf Hf O O O O O O Hf Hf O O O O O O O O O O O O O O O Hf Hf O O Hf Hf O O Hf Hf O O O Hf O O Hf Hf Hf O Hf O O O O O Hf O O Hf Hf O Hf O O O O Hf Hf O O Hf Hf Ca O C Ca C O O O C O O O O C O Ca Ca O O O", "tags": "00010011011110000011101100110101000001010110010010111111110011111000000011221221212122212111122122222211211112222122112211212112221121111212111211111111111111111111", "positions_angstrom": [[3.497, 2.172, 6.476], [4.709, 10.22, 8.803], [0.591, 2.062, 8.837], [7.424, 2.557, 9.614], [2.102, 1.363, 6.486], [1.678, 7.81, 5.378], [0.627, 2.051, 10.456], [4.472, 1.296, 13.118], [9.574, 1.588, 8.494], [8.582, 0.395, 10.666], [7.014, 4.081, 9.964], [9.638, 5.154, 11.513], [3.664, 5.591, 10.467], [1.025, 2.388, 5.82], [9.637, 4.157, 6.569], [4.038, 8.484, 6.03], [7.383, 0.137, 8.445], [5.687, 0.768, 6.636], [5.028, 7.816, 10.74], [4.528, 4.955, 11.687], [10.443, 5.928, 10.323], [10.448, 8.305, 9.111], [4.63, 1.026, 9.782], [8.284, 4.669, 10.769], [1.365, 6.654, 7.758], [8.922, 6.267, 8.189], [8.393, 7.599, 10.462], [2.361, 7.843, 10.027], [2.509, 8.99, 6.136], [7.171, 0.366, 12.965], [2.26, 10.498, 5.61], [3.376, 1.522, 10.699], [4.19, 7.248, 8.406], [8.236, 1.189, 9.313], [9.948, 6.637, 5.843], [6.011, 10.142, 7.777], [7.526, 5.428, 6.149], [3.813, 7.12, 9.94], [5.747, 3.474, 6.55], [2.237, 2.019, 15.843], [4.978, 2.168, 7.09], [9.296, 6.359, 12.588], [10.384, 3.876, 12.182], [4.911, 2.234, 8.733], [9.001, 5.64, 6.697], [4.994, 9.243, 12.768], [5.216, 6.1, 6.51], [1.629, 1.094, 8.034], [0.364, 2.318, 12.039], [0.963, 3.523, 8.197], [5.426, 7.712, 12.314], [9.537, 7.01, 9.472], [5.612, 0.216, 12.484], [3.339, 2.152, 12.205], [8.483, 7.693, 12.087], [3.715, 3.724, 12.384], [5.82, 4.206, 11.05], [1.814, 2.017, 12.741], [6.573, 4.87, 8.603], [2.074, 9.091, 7.688], [9.755, 1.299, 12.726], [5.724, 0.663, 10.926], [9.13, 9.133, 12.548], [8.845, 2.217, 17.923], [8.648, 0.175, 12.25], [6.244, 4.941, 6.996], [4.938, 7.596, 7.038], [1.471, 7.997, 8.684], [6.199, 8.6, 7.31], [1.042, 6.544, 6.159], [1.518, 5.007, 5.876], [0.704, 3.779, 6.595], [10.072, 9.191, 20.491], [8.02, 3.996, 15.878], [6.391, 6.521, 22.807], [9.891, 3.998, 22.617], [6.568, 3.95, 20.408], [8.141, 5.405, 23.099], [8.137, 9.285, 24.553], [4.408, 7.98, 20.393], [6.391, 3.996, 22.615], [8.42, 2.594, 20.631], [2.891, 6.52, 22.809], [6.835, 7.359, 19.778], [4.64, 5.406, 23.099], [1.139, 0.158, 23.085], [8.144, 6.846, 24.619], [0.98, 2.857, 20.092], [9.89, 1.277, 22.799], [8.144, 5.161, 20.99], [1.379, 8.04, 20.164], [8.139, 10.162, 20.962], [4.686, 4.758, 20.813], [4.638, 9.286, 24.557], [4.641, 6.845, 24.622], [9.505, 7.477, 19.706], [6.388, 9.249, 22.604], [4.639, 4.032, 24.568], [9.891, 6.523, 22.797], [4.638, 1.59, 24.614], [9.891, 9.252, 22.602], [6.391, 7.995, 24.19], [8.13, 6.445, 18.617], [6.236, 2.152, 19.494], [2.891, 9.246, 22.603], [9.902, 4.001, 20.497], [8.064, 1.099, 19.376], [0.658, 7.373, 17.341], [3.005, 10.278, 18.788], [1.14, 5.406, 23.098], [9.891, 7.993, 24.184], [1.141, 4.032, 24.57], [1.14, 1.589, 24.616], [3.455, 2.522, 19.113], [2.891, 7.995, 24.19], [2.89, 1.272, 22.798], [4.85, 6.209, 12.706], [8.841, 1.962, 16.037], [9.891, 2.739, 24.197], [6.39, 2.738, 24.195], [5.612, 8.622, 15.295], [6.626, 9.464, 16.843], [8.139, 4.032, 24.572], [9.77, 10.358, 18.901], [2.889, 3.996, 22.614], [4.677, 0.045, 20.89], [2.623, 5.384, 18.905], [4.639, 0.156, 23.083], [1.136, 6.844, 24.619], [6.39, 1.273, 22.801], [4.663, 0.97, 18.867], [2.725, 3.993, 20.316], [8.14, 1.59, 24.618], [2.893, 9.274, 20.484], [1.164, 10.466, 20.979], [6.678, 4.981, 18.717], [1.055, 5.244, 21.004], [1.139, 9.284, 24.556], [0.868, 6.471, 18.957], [8.14, 0.159, 23.084], [0.388, 0.881, 16.429], [6.54, 10.095, 18.882], [6.176, 8.963, 20.561], [2.89, 2.738, 24.193], [4.738, 6.306, 18.854], [6.99, 7.634, 12.653], [4.77, 7.868, 16.019], [9.998, 9.092, 16.748], [6.859, 3.547, 15.561], [5.058, 7.998, 17.325], [2.004, 7.254, 13.195], [5.215, 0.642, 16.97], [1.0, 1.869, 15.788], [8.182, 0.037, 16.145], [1.071, 8.754, 14.697], [7.957, 7.922, 17.242], [6.91, 2.261, 15.161], [1.557, 7.989, 13.964], [0.17, 2.674, 15.205], [4.522, 2.12, 15.465], [1.249, 1.198, 18.698], [9.802, 5.094, 18.78], [3.889, 7.179, 15.566], [5.75, 4.105, 15.645]]}, "structure_after_r2SCAN": {"cell_angstrom": [10.5, 10.5, 30.0], "elements": "O O Si O Si O O O O O Si Si O O O O O O O Si O O Si O O O O O Si O O O O Si O Si O Si O O Si O O O Si O O O Si O Si Si Si Si Si O O O O O O O O O Si Si Si Si O Si O Si Hf O O O Hf Hf O O O O O O Hf Hf O O O O O O O O O O O O O O O Hf Hf O O Hf Hf O O Hf Hf O O O Hf O O Hf Hf Hf O Hf O O O O O Hf O O Hf Hf O Hf O O O O Hf Hf O O Hf Hf Ca O C Ca C O O O C O O O O C O Ca Ca O O O", "tags": "00010011011110000011101100110101000001010110010010111111110011111000000011221221212122212111122122222211211112222122112211212112221121111212111211111111111111111111", "positions_angstrom": [[3.497, 2.172, 6.476], [4.709, 10.22, 8.803], [0.591, 2.062, 8.837], [7.412, 2.552, 9.624], [2.102, 1.363, 6.486], [1.678, 7.81, 5.378], [0.669, 2.048, 10.444], [4.543, 1.342, 13.091], [9.574, 1.588, 8.494], [8.604, 0.403, 10.661], [7.03, 4.088, 9.967], [9.67, 5.153, 11.491], [3.695, 5.62, 10.464], [1.025, 2.388, 5.82], [9.637, 4.157, 6.569], [4.038, 8.484, 6.03], [7.383, 0.137, 8.445], [5.687, 0.768, 6.636], [5.009, 7.882, 10.758], [4.546, 4.987, 11.695], [10.466, 5.933, 10.3], [10.448, 8.305, 9.111], [4.655, 1.021, 9.795], [8.324, 4.665, 10.734], [1.365, 6.654, 7.758], [8.922, 6.267, 8.189], [8.4, 7.594, 10.459], [2.363, 7.855, 10.025], [2.509, 8.99, 6.136], [7.226, 0.414, 12.956], [2.26, 10.498, 5.61], [3.415, 1.544, 10.706], [4.19, 7.248, 8.406], [8.236, 1.189, 9.313], [9.948, 6.637, 5.843], [6.011, 10.142, 7.777], [7.526, 5.428, 6.149], [3.821, 7.15, 9.946], [5.747, 3.474, 6.55], [2.746, 2.736, 15.547], [4.978, 2.168, 7.09], [9.328, 6.354, 12.564], [10.419, 3.873, 12.142], [4.911, 2.234, 8.733], [9.001, 5.64, 6.697], [5.084, 9.242, 12.872], [5.216, 6.1, 6.51], [1.629, 1.094, 8.034], [0.419, 2.319, 12.026], [0.963, 3.523, 8.197], [5.444, 7.733, 12.319], [9.542, 7.01, 9.47], [5.662, 0.224, 12.522], [3.382, 2.172, 12.214], [8.51, 7.691, 12.084], [3.741, 3.748, 12.368], [5.858, 4.264, 11.068], [1.858, 2.006, 12.727], [6.573, 4.87, 8.603], [2.074, 9.091, 7.688], [9.826, 1.295, 12.7], [5.735, 0.598, 10.934], [9.144, 9.14, 12.531], [9.089, 3.359, 17.868], [8.692, 0.195, 12.248], [6.244, 4.941, 6.996], [4.938, 7.596, 7.038], [1.471, 7.997, 8.684], [6.199, 8.6, 7.31], [1.042, 6.544, 6.159], [1.518, 5.007, 5.876], [0.704, 3.779, 6.595], [10.796, 10.638, 20.811], [8.274, 4.726, 15.405], [7.128, 7.92, 23.124], [10.628, 5.396, 22.934], [7.291, 5.335, 20.733], [8.878, 6.804, 23.416], [8.874, 10.683, 24.87], [5.123, 9.432, 20.607], [7.128, 5.395, 22.932], [9.222, 4.02, 20.751], [3.628, 7.919, 23.126], [7.533, 8.727, 20.219], [5.377, 6.805, 23.416], [1.876, 1.557, 23.402], [8.881, 8.244, 24.936], [1.722, 4.299, 20.361], [10.627, 2.676, 23.116], [8.877, 6.573, 21.281], [2.104, 9.487, 20.443], [8.848, 11.57, 21.266], [5.422, 6.18, 21.137], [5.375, 10.684, 24.874], [5.378, 8.244, 24.939], [10.248, 8.942, 19.969], [7.125, 10.647, 22.921], [5.376, 5.43, 24.885], [10.628, 7.922, 23.114], [5.376, 2.988, 24.931], [10.628, 10.65, 22.919], [7.128, 9.394, 24.507], [8.82, 7.806, 19.062], [6.925, 3.505, 19.952], [3.628, 10.645, 22.92], [10.663, 5.432, 20.821], [8.754, 2.485, 19.602], [1.426, 8.72, 17.602], [3.732, 11.708, 19.088], [1.877, 6.804, 23.415], [10.628, 9.392, 24.501], [1.878, 5.431, 24.887], [1.877, 2.988, 24.933], [4.172, 3.962, 19.429], [3.628, 9.393, 24.507], [3.627, 2.671, 23.115], [4.81, 6.26, 12.711], [9.29, 2.936, 16.008], [10.628, 4.138, 24.514], [7.127, 4.137, 24.513], [5.817, 10.494, 15.554], [7.203, 10.762, 17.168], [8.876, 5.43, 24.889], [10.484, 11.813, 19.224], [3.626, 5.395, 22.931], [5.395, 1.458, 21.204], [3.374, 6.826, 19.233], [5.376, 1.555, 23.4], [1.873, 8.243, 24.936], [7.127, 2.672, 23.118], [5.37, 2.425, 19.185], [3.463, 5.435, 20.633], [8.877, 2.988, 24.935], [3.617, 10.708, 20.792], [1.89, 11.9, 21.288], [7.375, 6.34, 19.034], [1.803, 6.672, 21.322], [1.876, 10.683, 24.873], [1.604, 7.899, 19.257], [8.877, 1.558, 23.401], [0.956, 2.105, 16.796], [7.258, 11.445, 19.161], [6.901, 10.393, 20.882], [3.627, 4.137, 24.51], [5.471, 7.726, 19.155], [7.01, 7.596, 12.631], [5.098, 9.542, 16.168], [10.603, 10.345, 17.161], [7.206, 4.065, 15.063], [5.639, 9.294, 17.379], [2.102, 8.231, 13.628], [5.959, 2.029, 17.328], [1.511, 2.718, 15.737], [8.791, 1.007, 16.238], [1.18, 9.941, 14.901], [8.511, 9.183, 17.639], [7.44, 2.766, 14.876], [1.669, 9.074, 14.289], [0.625, 3.306, 14.969], [5.034, 2.38, 15.285], [1.974, 2.603, 18.997], [10.535, 6.509, 19.105], [4.142, 8.964, 15.716], [6.044, 4.487, 14.992]]}, "run_times": ["melt and quench of 2 cells with the learned potential PET-MAD, 64 runs (164 atoms): 2,156 to 4,932 s each on 4 vCPUs (AMD EPYC, Intel Xeon).", "r²SCAN relaxation, 125 runs (164 atoms): 141 to 1,114 s each on 16 vCPUs (AMD EPYC, Intel Xeon).", "HSE06 single point, 4 runs (164 atoms): 451 to 696 s each on 16 vCPUs (AMD EPYC)."]}